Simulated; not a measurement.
{"series": "On LaF₃(0001), Si(CH₃)₃L hands one L to one La atom, and leaves with one of the surface's halogen atoms", "what_changes": "the ligand L", "about": "These values are gathered from the members' own records, and the series may have further members that aren't given here. A pair of members is compared in the methods that have both. The methods disagree on it if two put it in opposite orders, each by more than any stated margin, and it's otherwise too close to tell if one is within that margin. Signs are counted likewise. A percentage is null where the mean size is within the margin. Agreement between methods doesn't show that they're right.", "quantities": [{"quantity": "the barrier from the lowest earlier minimum on the surface to the saddle, in eV", "methods_and_checks": ["A model of a step in thermal atomic layer etching. Materials and reagents are varied systematically, so this pair needn't be a known or workable etch. A star marks what is bound to the surface. Each gas is the one written molecule, though some would condense or form dimers, as those of Al and Ga do strongly. Plane-wave PAW DFT on slabs in the DFT code, with no zero-point terms. A learned potential proposed the structures, r²SCAN+rVV10 converged them, and any other method is a single point on those. This sort missed our check against the temperatures at which chlorosilanes begin to exchange Cl for F on fluoride powders, which tests only an order. Over 14 cases, the path's highest point over the free reagent in r²SCAN+rVV10 put 16 of 22 like pairs (73%) in the measured order, where the mark was 75% and chance gives 50%. No other reagent or sort of surface was tested. Si(CH₃)₄, which doesn't react, lay above SiCl₄ on 5 of the 5 fluorides that have both values, where the mark was 5 of 6. No single step's measured barrier was found. RPBE has no dispersion term, so can put a state that dispersion binds, as it does a large adsorbed molecule, far too high. The methods' agreement is therefore also counted without it. A search with twice the effort and another seed led DFT to a highest saddle or a product over 0.1 eV lower in 8 of 28 repeated cases (by up to 1.19 eV), and to another sort of outcome in 3. On bare oxides alone, it found a lower one in 4 of 7. "], "members": [{"member": "Br", "note": "F* + SiBr(CH₃)₃ → Br* + SiF(CH₃)₃. Si goes to a bridging F of the same La atom. Its own record lists a doubt.", "r²SCAN+rVV10": 0.7, "HSE06-D3(BJ)": 0.74, "rev-vdW-DF2": 0.77, "RPBE": 1.18, "ωB97M-V": 0.7}, {"member": "CH₃", "note": "F* + Si(CH₃)₄ → CH₃* + SiF(CH₃)₃. Si goes to a bridging F of the same La atom. Its own record lists a doubt.", "r²SCAN+rVV10": 2.11, "HSE06-D3(BJ)": 2.13, "rev-vdW-DF2": 2.13, "RPBE": 2.39, "ωB97M-V": 2.13}, {"member": "Cl", "note": "F* + SiCl(CH₃)₃ → Cl* + SiF(CH₃)₃. Si goes to a bridging F of the same La atom. Its own record lists a doubt.", "r²SCAN+rVV10": 0.72, "HSE06-D3(BJ)": 0.74, "rev-vdW-DF2": 0.78, "RPBE": 1.18, "ωB97M-V": 0.71}], "agreement": {"margin": 0.03, "all methods but RPBE": {"on_each_member's_sign": {"agree": 3, "disagree": 0}, "on_each_pair's_order": {"agree": 2, "disagree": 0, "too_close_to_tell": 1}}, "all methods": {"on_each_member's_sign": {"agree": 3, "disagree": 0}, "on_each_pair's_order": {"agree": 2, "disagree": 0, "too_close_to_tell": 1}}, "HSE06-D3(BJ) against r²SCAN+rVV10": {"on_each_member's_sign": {"agree": 3, "disagree": 0}, "on_each_pair's_order": {"agree": 2, "disagree": 0, "too_close_to_tell": 1}, "mean_difference": 0.0267, "mean_absolute_difference_as_percent_of_the_mean_size": 2.3, "mean_absolute_difference_in_changes_between_members_as_percent_of_their_mean_size": 1.4}, "rev-vdW-DF2 against r²SCAN+rVV10": {"on_each_member's_sign": {"agree": 3, "disagree": 0}, "on_each_pair's_order": {"agree": 2, "disagree": 0, "too_close_to_tell": 1}, "mean_difference": 0.05, "mean_absolute_difference_as_percent_of_the_mean_size": 4.2, "mean_absolute_difference_in_changes_between_members_as_percent_of_their_mean_size": 3.5}, "ωB97M-V against r²SCAN+rVV10": {"on_each_member's_sign": {"agree": 3, "disagree": 0}, "on_each_pair's_order": {"agree": 2, "disagree": 0, "too_close_to_tell": 1}, "mean_difference": 0.00333, "mean_absolute_difference_as_percent_of_the_mean_size": 0.8, "mean_absolute_difference_in_changes_between_members_as_percent_of_their_mean_size": 2.1}, "RPBE against r²SCAN+rVV10": {"on_each_member's_sign": {"agree": 3, "disagree": 0}, "on_each_pair's_order": {"agree": 2, "disagree": 0, "too_close_to_tell": 1}, "mean_difference": 0.407, "mean_absolute_difference_as_percent_of_the_mean_size": 34.6, "mean_absolute_difference_in_changes_between_members_as_percent_of_their_mean_size": 14.2}}}, {"quantity": "the largest rise on the whole way from the reactants to the products, any desorption included, in eV", "methods_and_checks": ["A model of a step in thermal atomic layer etching. Materials and reagents are varied systematically, so this pair needn't be a known or workable etch. A star marks what is bound to the surface. Each gas is the one written molecule, though some would condense or form dimers, as those of Al and Ga do strongly. Plane-wave PAW DFT on slabs in the DFT code, with no zero-point terms. A learned potential proposed the structures, r²SCAN+rVV10 converged them, and any other method is a single point on those. This sort missed our check against the temperatures at which chlorosilanes begin to exchange Cl for F on fluoride powders, which tests only an order. Over 14 cases, the path's highest point over the free reagent in r²SCAN+rVV10 put 16 of 22 like pairs (73%) in the measured order, where the mark was 75% and chance gives 50%. No other reagent or sort of surface was tested. Si(CH₃)₄, which doesn't react, lay above SiCl₄ on 5 of the 5 fluorides that have both values, where the mark was 5 of 6. No single step's measured barrier was found. RPBE has no dispersion term, so can put a state that dispersion binds, as it does a large adsorbed molecule, far too high. The methods' agreement is therefore also counted without it. A search with twice the effort and another seed led DFT to a highest saddle or a product over 0.1 eV lower in 8 of 28 repeated cases (by up to 1.19 eV), and to another sort of outcome in 3. On bare oxides alone, it found a lower one in 4 of 7. "], "members": [{"member": "Br", "note": "F* + SiBr(CH₃)₃ → Br* + SiF(CH₃)₃. Si goes to a bridging F of the same La atom. A rearrangement probably hides the desorption's cost, so it may be far too low. In r²SCAN+rVV10 it is the leaving molecule's desorption (with any later settling of the surface), after the exchange, from the most strongly bound state that a separate search found, into which no path was calculated. Along the path alone it's 0.70 eV. Its own record lists a doubt.", "r²SCAN+rVV10": 0.8, "HSE06-D3(BJ)": 0.87, "rev-vdW-DF2": 0.77, "RPBE": 1.52, "ωB97M-V": 0.84}, {"member": "CH₃", "note": "F* + Si(CH₃)₄ → CH₃* + SiF(CH₃)₃. Si goes to a bridging F of the same La atom. A rearrangement probably hides the desorption's cost, so it may be far too low. Its own record lists a doubt.", "r²SCAN+rVV10": 2.11, "HSE06-D3(BJ)": 2.13, "rev-vdW-DF2": 2.13, "RPBE": 2.98, "ωB97M-V": 2.13}, {"member": "Cl", "note": "F* + SiCl(CH₃)₃ → Cl* + SiF(CH₃)₃. Si goes to a bridging F of the same La atom. A rearrangement probably hides the desorption's cost, so it may be far too low. Its own record lists a doubt.", "r²SCAN+rVV10": 0.72, "HSE06-D3(BJ)": 0.74, "rev-vdW-DF2": 0.78, "RPBE": 1.51, "ωB97M-V": 0.71}], "agreement": {"margin": 0.03, "all methods but RPBE": {"on_each_member's_sign": {"agree": 3, "disagree": 0}, "on_each_pair's_order": {"agree": 2, "disagree": 0, "too_close_to_tell": 1}}, "all methods": {"on_each_member's_sign": {"agree": 3, "disagree": 0}, "on_each_pair's_order": {"agree": 2, "disagree": 0, "too_close_to_tell": 1}}, "HSE06-D3(BJ) against r²SCAN+rVV10": {"on_each_member's_sign": {"agree": 3, "disagree": 0}, "on_each_pair's_order": {"agree": 3, "disagree": 0}, "mean_difference": 0.0367, "mean_absolute_difference_as_percent_of_the_mean_size": 3.0, "mean_absolute_difference_in_changes_between_members_as_percent_of_their_mean_size": 3.6}, "rev-vdW-DF2 against r²SCAN+rVV10": {"on_each_member's_sign": {"agree": 3, "disagree": 0}, "on_each_pair's_order": {"agree": 2, "disagree": 0, "too_close_to_tell": 1}, "mean_difference": 0.0167, "mean_absolute_difference_as_percent_of_the_mean_size": 3.0, "mean_absolute_difference_in_changes_between_members_as_percent_of_their_mean_size": 6.5}, "ωB97M-V against r²SCAN+rVV10": {"on_each_member's_sign": {"agree": 3, "disagree": 0}, "on_each_pair's_order": {"agree": 3, "disagree": 0}, "mean_difference": 0.0167, "mean_absolute_difference_as_percent_of_the_mean_size": 1.9, "mean_absolute_difference_in_changes_between_members_as_percent_of_their_mean_size": 3.6}, "RPBE against r²SCAN+rVV10": {"on_each_member's_sign": {"agree": 3, "disagree": 0}, "on_each_pair's_order": {"agree": 2, "disagree": 0, "too_close_to_tell": 1}, "mean_difference": 0.793, "mean_absolute_difference_as_percent_of_the_mean_size": 65.6, "mean_absolute_difference_in_changes_between_members_as_percent_of_their_mean_size": 10.8}}}, {"quantity": "the saddle's energy from the gas, in eV", "methods_and_checks": ["A model of a step in thermal atomic layer etching. Materials and reagents are varied systematically, so this pair needn't be a known or workable etch. A star marks what is bound to the surface. Each gas is the one written molecule, though some would condense or form dimers, as those of Al and Ga do strongly. Plane-wave PAW DFT on slabs in the DFT code, with no zero-point terms. A learned potential proposed the structures, r²SCAN+rVV10 converged them, and any other method is a single point on those. This sort missed our check against the temperatures at which chlorosilanes begin to exchange Cl for F on fluoride powders, which tests only an order. Over 14 cases, the path's highest point over the free reagent in r²SCAN+rVV10 put 16 of 22 like pairs (73%) in the measured order, where the mark was 75% and chance gives 50%. No other reagent or sort of surface was tested. Si(CH₃)₄, which doesn't react, lay above SiCl₄ on 5 of the 5 fluorides that have both values, where the mark was 5 of 6. No single step's measured barrier was found. RPBE has no dispersion term, so can put a state that dispersion binds, as it does a large adsorbed molecule, far too high. The methods' agreement is therefore also counted without it. A search with twice the effort and another seed led DFT to a highest saddle or a product over 0.1 eV lower in 8 of 28 repeated cases (by up to 1.19 eV), and to another sort of outcome in 3. On bare oxides alone, it found a lower one in 4 of 7. "], "members": [{"member": "Br", "note": "F* + SiBr(CH₃)₃ → Br* + SiF(CH₃)₃. Si goes to a bridging F of the same La atom. Its own record lists a doubt.", "r²SCAN+rVV10": 0.06, "HSE06-D3(BJ)": -0.01, "rev-vdW-DF2": 0.27, "RPBE": 1.52, "ωB97M-V": 0.03}, {"member": "CH₃", "note": "F* + Si(CH₃)₄ → CH₃* + SiF(CH₃)₃. Si goes to a bridging F of the same La atom. Its own record lists a doubt.", "r²SCAN+rVV10": 1.58, "HSE06-D3(BJ)": 1.53, "rev-vdW-DF2": 1.76, "RPBE": 2.98, "ωB97M-V": 1.58}, {"member": "Cl", "note": "F* + SiCl(CH₃)₃ → Cl* + SiF(CH₃)₃. Si goes to a bridging F of the same La atom. Its own record lists a doubt.", "r²SCAN+rVV10": 0.09, "HSE06-D3(BJ)": 0.04, "rev-vdW-DF2": 0.29, "RPBE": 1.51, "ωB97M-V": 0.06}], "agreement": {"margin": 0.03, "all methods but RPBE": {"on_each_member's_sign": {"agree": 2, "disagree": 0, "too_close_to_tell": 1}, "on_each_pair's_order": {"agree": 2, "disagree": 0, "too_close_to_tell": 1}}, "all methods": {"on_each_member's_sign": {"agree": 2, "disagree": 0, "too_close_to_tell": 1}, "on_each_pair's_order": {"agree": 2, "disagree": 0, "too_close_to_tell": 1}}, "HSE06-D3(BJ) against r²SCAN+rVV10": {"on_each_member's_sign": {"agree": 2, "disagree": 0, "too_close_to_tell": 1}, "on_each_pair's_order": {"agree": 2, "disagree": 0, "too_close_to_tell": 1}, "mean_difference": -0.0567, "mean_absolute_difference_as_percent_of_the_mean_size": 9.8, "mean_absolute_difference_in_changes_between_members_as_percent_of_their_mean_size": 1.3}, "rev-vdW-DF2 against r²SCAN+rVV10": {"on_each_member's_sign": {"agree": 3, "disagree": 0}, "on_each_pair's_order": {"agree": 2, "disagree": 0, "too_close_to_tell": 1}, "mean_difference": 0.197, "mean_absolute_difference_as_percent_of_the_mean_size": 34.1, "mean_absolute_difference_in_changes_between_members_as_percent_of_their_mean_size": 2.0}, "ωB97M-V against r²SCAN+rVV10": {"on_each_member's_sign": {"agree": 2, "disagree": 0, "too_close_to_tell": 1}, "on_each_pair's_order": {"agree": 2, "disagree": 0, "too_close_to_tell": 1}, "mean_difference": -0.02, "mean_absolute_difference_as_percent_of_the_mean_size": 3.5, "mean_absolute_difference_in_changes_between_members_as_percent_of_their_mean_size": 2.0}, "RPBE against r²SCAN+rVV10": {"on_each_member's_sign": {"agree": 3, "disagree": 0}, "on_each_pair's_order": {"agree": 2, "disagree": 0, "too_close_to_tell": 1}, "mean_difference": 1.43, "mean_absolute_difference_as_percent_of_the_mean_size": 247.4, "mean_absolute_difference_in_changes_between_members_as_percent_of_their_mean_size": 3.9}}}, {"quantity": "the adsorption energy, in eV", "methods_and_checks": ["A model of a step in thermal atomic layer etching. Materials and reagents are varied systematically, so this pair needn't be a known or workable etch. A star marks what is bound to the surface. Each gas is the one written molecule, though some would condense or form dimers, as those of Al and Ga do strongly. Plane-wave PAW DFT on slabs in the DFT code, with no zero-point terms. A learned potential proposed the structures, r²SCAN+rVV10 converged them, and any other method is a single point on those. This sort missed our check against the temperatures at which chlorosilanes begin to exchange Cl for F on fluoride powders, which tests only an order. Over 14 cases, the path's highest point over the free reagent in r²SCAN+rVV10 put 16 of 22 like pairs (73%) in the measured order, where the mark was 75% and chance gives 50%. No other reagent or sort of surface was tested. Si(CH₃)₄, which doesn't react, lay above SiCl₄ on 5 of the 5 fluorides that have both values, where the mark was 5 of 6. No single step's measured barrier was found. RPBE has no dispersion term, so can put a state that dispersion binds, as it does a large adsorbed molecule, far too high. The methods' agreement is therefore also counted without it. A search with twice the effort and another seed led DFT to a highest saddle or a product over 0.1 eV lower in 8 of 28 repeated cases (by up to 1.19 eV), and to another sort of outcome in 3. On bare oxides alone, it found a lower one in 4 of 7. "], "members": [{"member": "Br", "note": "F* + SiBr(CH₃)₃ → Br* + SiF(CH₃)₃. Its own record lists a doubt.", "r²SCAN+rVV10": -0.64, "HSE06-D3(BJ)": -0.74, "rev-vdW-DF2": -0.49, "RPBE": 0.34, "ωB97M-V": -0.66}, {"member": "CH₃", "note": "F* + Si(CH₃)₄ → CH₃* + SiF(CH₃)₃. Its own record lists a doubt.", "r²SCAN+rVV10": -0.53, "HSE06-D3(BJ)": -0.6, "rev-vdW-DF2": -0.37, "RPBE": 0.59, "ωB97M-V": -0.55}, {"member": "Cl", "note": "F* + SiCl(CH₃)₃ → Cl* + SiF(CH₃)₃. Its own record lists a doubt.", "r²SCAN+rVV10": -0.63, "HSE06-D3(BJ)": -0.71, "rev-vdW-DF2": -0.49, "RPBE": 0.33, "ωB97M-V": -0.65}], "agreement": {"margin": 0.03, "all methods but RPBE": {"on_each_member's_sign": {"agree": 3, "disagree": 0}, "on_each_pair's_order": {"agree": 2, "disagree": 0, "too_close_to_tell": 1}}, "all methods": {"on_each_member's_sign": {"agree": 0, "disagree": 3}, "on_each_pair's_order": {"agree": 2, "disagree": 0, "too_close_to_tell": 1}}, "HSE06-D3(BJ) against r²SCAN+rVV10": {"on_each_member's_sign": {"agree": 3, "disagree": 0}, "on_each_pair's_order": {"agree": 2, "disagree": 0, "too_close_to_tell": 1}, "mean_difference": -0.0833, "mean_absolute_difference_as_percent_of_the_mean_size": 13.9, "mean_absolute_difference_in_changes_between_members_as_percent_of_their_mean_size": 27.3}, "rev-vdW-DF2 against r²SCAN+rVV10": {"on_each_member's_sign": {"agree": 3, "disagree": 0}, "on_each_pair's_order": {"agree": 2, "disagree": 0, "too_close_to_tell": 1}, "mean_difference": 0.15, "mean_absolute_difference_as_percent_of_the_mean_size": 25.0, "mean_absolute_difference_in_changes_between_members_as_percent_of_their_mean_size": 18.2}, "ωB97M-V against r²SCAN+rVV10": {"on_each_member's_sign": {"agree": 3, "disagree": 0}, "on_each_pair's_order": {"agree": 2, "disagree": 0, "too_close_to_tell": 1}, "mean_difference": -0.02, "mean_absolute_difference_as_percent_of_the_mean_size": 3.3, "mean_absolute_difference_in_changes_between_members_as_percent_of_their_mean_size": 0.0}, "RPBE against r²SCAN+rVV10": {"on_each_member's_sign": {"agree": 0, "disagree": 3}, "on_each_pair's_order": {"agree": 2, "disagree": 0, "too_close_to_tell": 1}, "mean_difference": 1.02, "mean_absolute_difference_as_percent_of_the_mean_size": 170.0, "mean_absolute_difference_in_changes_between_members_as_percent_of_their_mean_size": 145.5}}}, {"quantity": "the reaction energy, in eV", "methods_and_checks": ["A model of a step in thermal atomic layer etching. Materials and reagents are varied systematically, so this pair needn't be a known or workable etch. A star marks what is bound to the surface. Each gas is the one written molecule, though some would condense or form dimers, as those of Al and Ga do strongly. Plane-wave PAW DFT on slabs in the DFT code, with no zero-point terms. A learned potential proposed the structures, r²SCAN+rVV10 converged them, and any other method is a single point on those. This sort missed our check against the temperatures at which chlorosilanes begin to exchange Cl for F on fluoride powders, which tests only an order. Over 14 cases, the path's highest point over the free reagent in r²SCAN+rVV10 put 16 of 22 like pairs (73%) in the measured order, where the mark was 75% and chance gives 50%. No other reagent or sort of surface was tested. Si(CH₃)₄, which doesn't react, lay above SiCl₄ on 5 of the 5 fluorides that have both values, where the mark was 5 of 6. No single step's measured barrier was found. RPBE has no dispersion term, so can put a state that dispersion binds, as it does a large adsorbed molecule, far too high. The methods' agreement is therefore also counted without it. A search with twice the effort and another seed led DFT to a highest saddle or a product over 0.1 eV lower in 8 of 28 repeated cases (by up to 1.19 eV), and to another sort of outcome in 3. On bare oxides alone, it found a lower one in 4 of 7. "], "members": [{"member": "Br", "note": "F* + SiBr(CH₃)₃ → Br* + SiF(CH₃)₃. Its own record lists a doubt.", "r²SCAN+rVV10": -0.65, "HSE06-D3(BJ)": -0.73, "rev-vdW-DF2": -0.54, "RPBE": -0.32, "ωB97M-V": -0.7}, {"member": "CH₃", "note": "F* + Si(CH₃)₄ → CH₃* + SiF(CH₃)₃. Its own record lists a doubt.", "r²SCAN+rVV10": 1.35, "HSE06-D3(BJ)": 1.33, "rev-vdW-DF2": 1.38, "RPBE": 1.51, "ωB97M-V": 1.35}, {"member": "Cl", "note": "F* + SiCl(CH₃)₃ → Cl* + SiF(CH₃)₃. Its own record lists a doubt.", "r²SCAN+rVV10": -0.55, "HSE06-D3(BJ)": -0.6, "rev-vdW-DF2": -0.46, "RPBE": -0.29, "ωB97M-V": -0.6}], "agreement": {"margin": 0.03, "all methods but RPBE": {"on_each_member's_sign": {"agree": 3, "disagree": 0}, "on_each_pair's_order": {"agree": 3, "disagree": 0}}, "all methods": {"on_each_member's_sign": {"agree": 3, "disagree": 0}, "on_each_pair's_order": {"agree": 2, "disagree": 0, "too_close_to_tell": 1}}, "HSE06-D3(BJ) against r²SCAN+rVV10": {"on_each_member's_sign": {"agree": 3, "disagree": 0}, "on_each_pair's_order": {"agree": 3, "disagree": 0}, "mean_difference": -0.05, "mean_absolute_difference_as_percent_of_the_mean_size": 5.9, "mean_absolute_difference_in_changes_between_members_as_percent_of_their_mean_size": 3.0}, "rev-vdW-DF2 against r²SCAN+rVV10": {"on_each_member's_sign": {"agree": 3, "disagree": 0}, "on_each_pair's_order": {"agree": 3, "disagree": 0}, "mean_difference": 0.0767, "mean_absolute_difference_as_percent_of_the_mean_size": 9.0, "mean_absolute_difference_in_changes_between_members_as_percent_of_their_mean_size": 4.0}, "ωB97M-V against r²SCAN+rVV10": {"on_each_member's_sign": {"agree": 3, "disagree": 0}, "on_each_pair's_order": {"agree": 3, "disagree": 0}, "mean_difference": -0.0333, "mean_absolute_difference_as_percent_of_the_mean_size": 3.9, "mean_absolute_difference_in_changes_between_members_as_percent_of_their_mean_size": 2.5}, "RPBE against r²SCAN+rVV10": {"on_each_member's_sign": {"agree": 3, "disagree": 0}, "on_each_pair's_order": {"agree": 2, "disagree": 0, "too_close_to_tell": 1}, "mean_difference": 0.25, "mean_absolute_difference_as_percent_of_the_mean_size": 29.4, "mean_absolute_difference_in_changes_between_members_as_percent_of_their_mean_size": 8.5}}}]}